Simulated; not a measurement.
{"step": "AlH(Cp)* → Al(Cp)* + H*", "abbreviations": {"Cp": "cyclopentadienyl, C5H5"}, "face": "γ-TiAl(110)", "about": "Part of a network of reactions for the thermal atomic layer deposition of TiAl on itself. The slab was cut from the crystal at rev-vdW-DF2's lattice (a = 2.808, c = 4.064 Å), and is 8.4 Å thick, with its lowest 57% of atoms held and Al outermost. Its indices are those of the usual four-atom cell, whose a is √2 times that one. In rev-vdW-DF2 it had the lowest surface energy, by only 1 to 3%, of 8 endings of 5 low-index faces that aren't polar, each in its smallest cell, at chemical potentials midway between those of the film's equilibria with its two neighbouring solids. In rev-vdW-DF2's tests of this slab with Cl, CO and an adatom, a finer k-mesh than the energies' moved an energy of adsorption by up to 0.02 eV (1.3%), a wider cell (where the site was the same) by 0.02 eV (1.4%), and more held layers by 0.09 eV (6.0%), where the percentages are of those energies' mean size. The film is taken to be this form of the crystal, though it may grow in another, or be amorphous. The clean slab has no moment in rev-vdW-DF2, but r²SCAN+rVV10 has a magnetic state that is 5 meV an atom lower, which isn't used.", "method": "Plane-wave PAW DFT in our DFT code. rev-vdW-DF2 made the structures and vibrations, from starts that learned potentials proposed, and r²SCAN+rVV10, optB88-vdW and RPBE are single points on those structures. optB88-vdW is close kin to rev-vdW-DF2, so their agreement shows little, and RPBE has no dispersion, so it binds large fragments too weakly. A star marks what is adsorbed. Each fragment is alone in its cell on a clean face, where a film that grows is crowded and rough. Energies are electronic, with no zero-point energy unless they say so. The slab is Al48Ti36, with its lowest 48 atoms held, in a cell of 1.37 nm² by 25 Å, with a dipole correction. Its k-mesh is 2×2 shifted for structures and 3×3 for energies, which are extrapolated from a Gaussian smearing of 0.2 eV. Each energy had a search for lower electronic states. rev-vdW-DF2's also tested for a magnet, and the other methods have spin only where it found one. Wavenumbers are with the slab held still, so by the reduced mass the stretch of a bond to one of its atoms is too low, by up to about half where that atom is much the lighter. Reactants and products are each at their lowest found, and apart, from runs that aren't among those timed here. Atoms count as bonded within 1.22 times the sum of their covalent radii plus 0.1 Å, and hollows of different stacking aren't told apart.", "search": "The learned potential PET-MAD began 18 scans and 40 guesses with the bonds half made, and refined the lowest, which it also tried at 24 other places. Another learned potential climbed from 32 copies of the lowest tops. DFT tried 2 of the lowest paths, and a lower one may exist. Moves between sites and conformers are taken to be faster than the step. One calculator jumped between all these structures, which is the likely cause of any warning on its trajectory's energy.", "known_errors": ["Against 15 barriers of small molecules on Ru, Rh, Ir and NiAl, derived from measurements (three are those of functionals that match molecular beams, one of them RPBE), the mean absolute error was 0.41 eV (46% of the mean size) in rev-vdW-DF2, 0.50 (55%) in r²SCAN+rVV10, 0.35 (39%) in optB88-vdW and 0.16 (18%) in RPBE. On average rev-vdW-DF2 put the 7 from the gas 0.56 eV (77%) too low, the 5 splittings on the surface 0.29 eV (31%) too low and the 3 recombinations 0.28 eV (22%) too high. In rev-vdW-DF2, 29 differences between them of over 0.2 eV (0.87 on average) were 58% off, and 86% had the right sign. So rev-vdW-DF2 missed our pass mark (0.2 eV and 25%, with differences under 50% off and 85% right in sign). RPBE met it. Trends between faces are barely tested. No measured case had a halogen, a precursor or a large ligand, or was on Mo or a silicide.", "In all 26 whole reactions that were checked against tabulated enthalpies (of metal halides, carbonyls and RuO₄), all four methods put the way from the gaseous precursor to the film too far uphill, by a mean 1.6 to 1.9 eV a molecule (47% to 57% of the mean size). Their spread doesn't show this error, and how it's shared among the steps is unknown.", "A random 162 steps were searched again on PET-MAD alone, about three times as hard and from another seed. In rev-vdW-DF2 its top was over 0.1 eV lower (about 14% of a typical barrier) in 24, and that much higher in 11. Only 10 of the lower ones were converged saddles that lead to the products, and those were at most 0.5 eV lower.", "As a test of the program alone, VASP made r²SCAN+rVV10 single points on the same structures for 1099 steps of smaller fragments without spin. Its barriers differed from our DFT code's by a mean 0.004 eV (0.6% of their mean size), and by at most 0.03."], "outcome": "The top is a saddle that was converged on DFT's forces, with a negative curvature along its mode. DFT relaxations from its two sides gave the structures before and after it. Those could stop at 0.05 eV/Å, so either may be a shelf and no true minimum.", "top_above_the_reactants_eV": {"rev-vdW-DF2": 0.5, "r²SCAN+rVV10": 0.56, "optB88-vdW": 0.51, "RPBE": 0.51, "range": "0.06 eV, 12% of their mean size (0.06 eV without RPBE)"}, "reaction_energy_eV": {"rev-vdW-DF2": -0.45, "r²SCAN+rVV10": -0.56, "optB88-vdW": -0.39, "RPBE": -0.49, "range": "0.17 eV, 36% of their mean size (0.17 eV without RPBE)", "signs": "agree"}, "rates": {"about": "By transition-state theory, at kT/h over the highest in free energy of the top and the two sides, with no tunnelling, diffusion or count of equivalent paths. Where two fragments meet, a constant is per site, and is to be multiplied by both coverages. The adsorbate's atoms vibrate harmonically on a rigid slab, with imaginary modes and those under 50 cm⁻¹ raised to that, which understates the entropy of what is loosely bound.", "°C": [200, 300, 400], "forward": {"rev-vdW-DF2_zero_point_change_to_the_top_eV": -0.07, "rev-vdW-DF2_prefactor_over_the_top_at_300_°C_per_s": "2.7e+13", "log10_rate_constant_per_s": {"rev-vdW-DF2": [8.8, 9.7, 10.3], "r²SCAN+rVV10": [8.1, 9.1, 9.8], "optB88-vdW": [8.7, 9.6, 10.2], "RPBE": [8.6, 9.5, 10.2], "range": [0.7, 0.6, 0.5], "range_without_RPBE": [0.7, 0.6, 0.5]}}, "backward": {"rev-vdW-DF2_zero_point_change_to_the_top_eV": -0.08, "rev-vdW-DF2_prefactor_over_the_top_at_300_°C_per_s": "1.7e+13", "log10_rate_constant_per_s": {"rev-vdW-DF2": [3.9, 5.6, 6.8], "r²SCAN+rVV10": [2.1, 4.1, 5.5], "optB88-vdW": [4.5, 6.1, 7.2], "RPBE": [3.4, 5.2, 6.4], "range": [2.4, 2.0, 1.7], "range_without_RPBE": [2.4, 2.0, 1.7]}}}, "in_rev-vdW-DF2": {"apart": {"AlH(Cp)*": "Al to 4 Al and 1 Ti; H to 1 Al", "Al(Cp)*": "Al to 4 Al and 1 Ti", "H*": "H to 1 Al and 2 Ti"}, "along_the_path": {"before": {"eV_against_the_top_on_the_structures_mesh": -0.49, "parting_Al1–H12_Å": 1.8, "bonded": "Al to 4 Al and 1 Ti; H to 1 Al"}, "top": {"eV_against_the_top_on_the_structures_mesh": 0.0, "parting_Al1–H12_Å": 2.9, "bonded": "Al to 4 Al and 1 Ti; H to 1 Al"}, "after": {"eV_against_the_top_on_the_structures_mesh": -0.13, "parting_Al1–H12_Å": 3.53, "bonded": "Al to 4 Al and 1 Ti; H to 2 Al"}}, "at_the_top": {"bonds_to_the_slab_Å": {"Al1–Ti(s)": [2.51], "Al1–Al(s)": [2.76, 2.79, 2.81, 2.85], "H12–Al(s)": [1.68]}, "own_bonds_Å": {"C2–C4": 1.4, "C4–C6": 1.43, "C6–C8": 1.4, "Al1–C10": 2.07, "C2–C10": 1.45, "C8–C10": 1.45}, "bader_charge_e": -1.07, "bader_charges_e": {"Al1": 0.37, "C2": -0.12, "C4": -0.11, "C6": -0.09, "C8": -0.12, "C10": -0.51}, "work_function_eV": {"clean": 4.29, "with_it": 4.01}, "d_band_centre_of_the_bonded_atoms_when_clean_eV": 1.13, "largest_move_of_a_slab_atom_Å": 0.19, "wavenumbers_cm-1": "490i 37 48 58 108 111 159 198 213 321 431 586 630 737 748 763 819 820 852 879 979 982 1048 1057 1100 1236 1304 1362 1398 1452 1462 3085 3110 3121 3131 3137", "structure_Å": "Al1 0.00 0.00 1.15; C2 1.22 1.24 3.04; H3 0.87 2.26 3.08; C4 2.54 0.81 2.87; H5 3.41 1.46 2.74; C6 2.58 -0.61 2.92; H7 3.47 -1.23 2.81; C8 1.28 -1.08 3.13; H9 0.98 -2.12 3.24; C10 0.38 0.06 3.18; H11 -0.59 0.06 3.68; H12 -1.81 2.25 1.42; Ti(s) 0.14 -0.05 -1.36; Al(s) -2.17 1.32 0.07; Al(s) 2.19 1.36 0.03; Al(s) 2.17 -1.46 0.01; Al(s) -2.10 -1.43 0.00"}}, "run_times": ["a search for a fragment's poses with the learned potential PET-MAD (96 atoms): 1,434 s on 16 vCPUs (Intel Xeon).", "a search for a step's saddles with the learned potential PET-MAD (96 atoms): 5,026 s on 16 vCPUs (Intel Xeon).", "rev-vdW-DF2 search for a saddle and its ends in our DFT code, with the learned potential PET-MAD choosing the steps, 2 runs (96 atoms): 137 to 918 s each on 16 vCPUs (AMD EPYC, Intel Xeon).", "rev-vdW-DF2 relaxation of a slab in our DFT code (84 atoms): 24 s on 16 vCPUs (AMD EPYC).", "rev-vdW-DF2 single point on a slab in our DFT code, with a search for lower electronic states, 3 runs (84 to 96 atoms): 22 to 294 s each on 16 vCPUs (AMD EPYC).", "r²SCAN+rVV10 single point on a slab in our DFT code, with a search for lower electronic states, 2 runs (84 to 96 atoms): 85 to 168 s each on 16 vCPUs (AMD EPYC).", "optB88-vdW single point on a slab in our DFT code, with a search for lower electronic states, 2 runs (84 to 96 atoms): 35 to 60 s each on 16 vCPUs (AMD EPYC).", "RPBE single point on a slab in our DFT code, with a search for lower electronic states, 2 runs (84 to 96 atoms): 26 to 79 s each on 16 vCPUs (AMD EPYC).", "searches for saddles and their ends with a learned potential, and not DFT (96 atoms): 8 s on one shared H100.", "rev-vdW-DF2 force constants of an adsorbate by finite differences in our DFT code, 2 runs (96 atoms): 677 to 2,359 s each on 16 vCPUs (AMD EPYC, Intel Xeon)."]}